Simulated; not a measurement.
{"formula": "MoO2F2", "space_group": "Cmcm", "property": "Bader charges", "method": {"name": "r²SCAN+rVV10, with Bader's analysis of the density", "program": "our DFT code", "known_error": "In our tests on over 100 crystals, our DFT code's and VASP's mean charges of an element differed by 0.01 e in the median, and by about 0.3 e at most, in perchlorates, where our DFT code's match a calculation with all the electrons."}, "notes": ["A Bader charge is not an oxidation state: in a salt it's usually smaller, and in an alloy it also counts how the atoms share the space.", "Our own script averages the atoms' charges, and gives any maximum of the density on a bond between two like atoms of a non-metal or metalloid to those atoms.", "The remaining notes are on the crystal's structure and ground state.", "In a wide-gap oxide of Ti, V, Nb, Ta, Mo or W, the gap in r²SCAN+rVV10 is typically 0 to 15% below the measured edge of absorption, by our tests."], "structure": {"cell": {"a": 5.517, "b": 5.593, "c": 8.182}, "sites": [["Mo", "4c", 0, 0.1663, 0.25], ["O", "8g", 0.2439, 0.9768, 0.25], ["F", "8f", 0, 0.2543, 0.0318]], "relaxed_in": "r²SCAN+rVV10", "starting_structure": "a calculated one from the Alexandria database"}, "values": {"mean_charges_e": {"Mo": 2.96, "O": -0.88, "F": -0.59}, "mean_basin_volumes_Å3": {"Mo": 8.8, "O": 13.8, "F": 13.4}}, "ground_state": {"method": "r²SCAN+rVV10", "program": "our DFT code", "energy_above_hull_meV_per_atom": 0, "magnetic_order": "none"}, "run_times": {"this_property": ["Our DFT code, r²SCAN+rVV10 single point with Bader charges (10 atoms, 300 k-points): 9 s on 4 vCPUs (AMD EPYC)."]}}